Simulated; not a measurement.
{"formula": "MgMn2O4", "space_group": "Cm", "property": "effective masses", "method": {"name": "r²SCAN+U without spin–orbit coupling or phonons, as the bare bands' conductivity masses, averaged over each edge's carriers at 300 K", "program": "The DFT code and BoltzTraP2 26.3.1", "known_error": "We have no test on magnets, whose masses depend strongly on the functional and the U."}, "notes": ["A carrier's mass is the harmonic mean over directions.", "The distance to the next band is the least at one k-point, among the states within 0.1 eV of the edge.", "The moments are held in their order, which a real crystal may have lost at 300 K. Another order, even of nearly the same energy, can halve or double a heavy mass.", "Values are capped at 50 mₑ. A heavier mass is only rough, and the interpolation's noise can make it far too light.", "These masses can depend strongly on the U, and with the same U two codes differed by a quarter in one of our tests. Real carriers in such a crystal may hop as small polarons, which are left out.", "The remaining notes are on the crystal's structure and ground state.", "In our tests on oxides, the gap in r²SCAN with a U missed measured ones by 0.5 eV on average, and was about as often too wide as too narrow.", "r²SCAN+U can choose the wrong magnetic order, or give one to a crystal that really has none."], "caution": "Some of these results are doubtful; see the notes after them.", "structure": {"cell": {"a": 10.19, "b": 6.014, "c": 6.002, "beta": 125.16}, "sites": [["Mg", "2a", 0, 0, 0], ["Mg", "2a", 0.3756, 0, 0.6034], ["Mn", "2a", -0.0001, 0, 0.5021], ["Mn", "2a", 0.6223, 0, 0.3965], ["Mn", "4b", 0.2491, 0.2497, 0.0013], ["O", "2a", 0.2278, 0, 0.714], ["O", "2a", 0.2447, 0, 0.2005], ["O", "2a", 0.7564, 0, 0.8075], ["O", "2a", 0.773, 0, 0.2867], ["O", "4b", 0.0136, 0.2249, 0.7494], ["O", "4b", 0.4838, 0.2796, 0.2508]], "relaxed_in": "r²SCAN+U (U = 1.7 eV on Mn)", "starting_structure": "a calculated one from the Alexandria database"}, "values": {"electron_mass_mₑ": 1.9, "electron_masses_by_direction_mₑ": {"along b": 1.1, "at 24° from the normal to the ab plane": 1.9, "at 4° from [10−1]": 4.9}, "electron_density_of_states_mass_mₑ": 2.9, "effective_density_of_conduction_states_at_300_K_per_cm3": 1.2e+20, "distance_to_the_next_conduction_band_of_its_spin_eV": 0.41, "hole_mass_mₑ": 2.4, "hole_masses_by_direction_mₑ": {"along b": 1.4, "at 18° from the normal to the ab plane": 1.9, "at 18° from a": "over 50"}, "hole_density_of_states_mass_mₑ": 3.5, "effective_density_of_valence_states_at_300_K_per_cm3": 1.7e+20, "distance_to_the_next_valence_band_of_its_spin_eV": 0.14}, "ground_state": {"method": "r²SCAN+U", "program": "dft", "energy_above_hull_meV_per_atom": 18, "magnetic_order": "antiferromagnetic"}, "notes_on_the_results": {"notes": ["Holes: 1.42 mₑ along b, 1.91 at 18° from the normal to the ab plane and 4900 at 18° from a, with a harmonic mean of 2.44. Their density-of-states mass, with all bands and valleys, is 3.53 mₑ. At the edge's own wavevector, the next band of its spin lies 0.21 eV lower. Among the states within 0.1 eV of the edge, that vertical distance falls to about 0.14 eV.", "The gap of these bands, 0.79 eV, is well under HSE06's, 2.04, but HSE06 can overstate the gaps of such compounds, so either may be the nearer.", "The magnetic cell is twice as large as the crystal's primitive cell. That folds the bands, so the next band can be the same one, brought from another wavevector.", "The remaining notes are on the crystal's structure and ground state.", "The crystal lies 18 meV per atom above another structure of this formula, a measured one (COD 1528844) in space group I4_1/amd."]}, "run_times": {"this_property": ["r²SCAN+U single point with band energies, 5 runs (28 atoms, 120 k-points, spin-polarised): from 48 s (bands at 60 k-points) to 2.7 min (bands at 320 k-points) on 16 vCPUs (AMD EPYC), summing to 10 min.", "BoltzTraP2, band interpolation and Boltzmann transport (28 atoms, 10 bands, 571 irreducible k-points): 8 s on 4 vCPUs (Intel Xeon).", "Together these used 2.8 vCPU-hours."]}}